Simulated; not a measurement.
{"formula": "Al11O15N", "space_group": "P1", "property": "point defect", "of": {"defect": "O on N's site"}, "method": {"name": "DD-RSH-CAM supercell at one k-point, with the atoms held where r²SCAN left them after a search in PBEsol, and corrected for its size", "program": "VASP 6.6.1, with our DFT code for the band gap and the permittivities, and pydefect 0.10.1 for the correction"}, "notes": ["Charges from +1 to −1 were calculated, in a supercell of 108 atoms whose images lie 11.1 Å apart. There, at one mean-value k-point, away from Γ, VASP relaxed eleven defect structures with PBEsol, and then, with r²SCAN, the best at each charge that the defect held. A relaxation stops, often at its first step in the second functional, once it is predicted to gain under 4 meV more in the first or 8 meV in the second, and that gain is counted. One that runs out of steps may have up to 50 meV left. The size correction (after Kumagai and Oba) uses a static permittivity of 8.5 to 9.1 by axis.", "But for a few atoms, the crystal's cell is nearly 2 copies of a smaller one. The smaller cell's bands and phonon branches are folded into this one's zone, so a gap may be direct, or a state or mode lie at Γ, only by that folding.", "The remaining notes are on the crystal's structure and ground state.", "The gap in r²SCAN is typically 20 to 30% too narrow, by our tests."], "caution": "Some of these results are doubtful; see the notes after them.", "values": {"stable_charges": null, "transition_levels": null}, "structure": {"cell": {"a": 5.58, "b": 5.642, "c": 7.872, "alpha": 89.85, "beta": 88.84, "gamma": 89.77}, "sites": [["Al", "1a", 0, 0, 0], ["Al", "1a", 0.0009, 0.4875, 0.0002], ["Al", "1a", 0.0145, 0.2455, 0.6168], ["Al", "1a", 0.0311, 0.7396, 0.3555], ["Al", "1a", 0.2668, 0.2421, 0.2382], ["Al", "1a", 0.2721, 0.7498, 0.7372], ["Al", "1a", 0.5007, 0.745, 0.1191], ["Al", "1a", 0.5196, 0.236, 0.8568], ["Al", "1a", 0.5343, 0.002, 0.4844], ["Al", "1a", 0.5328, 0.4884, 0.4743], ["Al", "1a", 0.7596, 0.7499, 0.738], ["O", "1a", 0.0163, 0.9745, 0.7453], ["O", "1a", 0.0171, 0.5157, 0.7461], ["O", "1a", 0.035, 0.4869, 0.2278], ["O", "1a", 0.0365, 0.9951, 0.2283], ["O", "1a", 0.242, 0.7405, 0.978], ["O", "1a", 0.2484, 0.2436, 0.9927], ["O", "1a", 0.2812, 0.2465, 0.4818], ["O", "1a", 0.283, 0.7342, 0.4968], ["O", "1a", 0.497, 0.4889, 0.245], ["O", "1a", 0.4975, 0.9958, 0.2508], ["O", "1a", 0.5161, 0.5079, 0.7297], ["O", "1a", 0.7531, 0.2488, 0.4987], ["O", "1a", 0.7619, 0.7383, 0.4896], ["O", "1a", 0.7754, 0.7425, 0.9853], ["O", "1a", 0.7877, 0.2458, 0.972], ["N", "1a", 0.5149, 0.9737, 0.727]], "relaxed_in": "r²SCAN", "starting_structure": "a calculated one from the Materials Project"}, "ground_state": {"method": "r²SCAN", "program": "our DFT code", "energy_above_hull_meV_per_atom": 53, "magnetic_order": "none"}, "notes_on_the_results": {"notes": ["VASP then ran DD-RSH-CAM on three of the defect's structures and on the perfect cell, with the atoms held. Those are the states that were stable in r²SCAN or might become so, and the hybrid hasn't tested any other charge. The valence-band top is the perfect cell's highest level, moved by r²SCAN's step from its k-point to the true top, and the gap of 7.7 eV is DD-RSH-CAM's by our DFT code. DD-RSH-CAM's share of exact exchange falls from 100% at short range to 32% at long range, which is the inverse of the crystal's electronic permittivity, and is half way between at 0.3 Å.", "Its levels in DD-RSH-CAM aren't settled, since not every run finished soundly.", "Counting from the valence-band top, the study from r²SCAN's energies, in HSE06's gap of 6.0 eV, has (+1/0) not settled.", "These further numbers aren't settled. A state at a charge of 0 isn't counted, since some of the charge is in a band. If it is counted, then by DD-RSH-CAM's own states, at +1 and 0, (+1/0) lies 0.31 eV below the conduction-band bottom. The energy of an electron in a wide orbital depends on the cell. At its one k-point, the perfect crystal's lowest empty level lies 0.58 eV above the conduction-band bottom, and the electron gains up to 0.57 eV by exchange with itself."], "on_the_method": {"known_error": "This sort of defect wasn't checked systematically, but donors' levels deeper than 0.1 eV were 0.4 eV from measured ones on average, and anion vacancies' 0.2 eV."}}, "run_times": {"this_property": ["Our DFT code, r²SCAN DFPT permittivity and Born charges with their ground state (27 atoms, 36 k-points, further k-points of its own for the field's response): 20 s on 16 vCPUs (AMD EPYC).", "Our DFT code, RPA@r²SCAN dielectric matrix at one q-point with its ground state (27 atoms, 2 k-points, 1,034 empty bands, 150 eV screening cutoff): 26 s on 16 vCPUs (AMD EPYC).", "Our DFT code, DD-RSH-CAM single point (27 atoms, 24 k-points): 88 s on 16 vCPUs (AMD EPYC).", "Our DFT code, DD-RSH-CAM's screened stand-in single point with band energies (27 atoms, 24 k-points, bands at 1 k-point): 1.9 min on 16 vCPUs (AMD EPYC).", "Our DFT code, r²SCAN single point (27 atoms, 36 k-points): 31 s on 4 vCPUs (Intel Xeon Platinum 8375C).", "Our DFT code, HSE06 single point with band energies (27 atoms, 24 k-points, bands at 1 k-point): 1.7 min on 16 vCPUs (AMD EPYC).", "Our DFT code, r²SCAN single point with band energies (27 atoms, 72 k-points, bands at 4 k-points): 13 s on 16 vCPUs (AMD EPYC).", "Our DFT code, r²SCAN DFPT Γ-point phonons, permittivity and Born charges with their ground state (27 atoms, 36 k-points, further k-points of its own for the field's response): 62 s on 16 vCPUs (AMD EPYC).", "pydefect, finite-size charge corrections, 14 runs: 2 to 3 s each on 4 vCPUs, summing to 30 s.", "Its runs, timed or not, include those on the perfect crystal, and the semilocal search for the defect's structures."]}}